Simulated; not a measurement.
{"formula": "HfPd2Si2", "space_group": "I4/mmm", "property": "plasma frequency and Fermi velocity", "method": {"name": "r²SCAN", "program": "The DFT code and BoltzTraP2 26.3.1", "known_error": "In our tests on 28 metals, its plasma frequencies missed the measured ones by 13% in the median and were mostly too high, most of all in the magnets Fe and FeSn, at 1.7 and 2.6 times the measured."}, "notes": ["BoltzTraP2 interpolated the bands from 264 irreducible k-points. The sums over the Fermi surface are at 300 K, without spin–orbit coupling. The plasma frequency is Drude's, unscreened. All electrons are taken to have one mean free path λ, which isn't calculated. Correlations that make electrons heavier are left out."], "values": {"plasma_frequency_eV": 5.69, "rms_fermi_velocity_1e5_m_per_s": 6.83, "resistivity_times_mean_free_path_1e-16_ohm_m2": 10.9, "lowest_plasma_frequency_eV": 4.89, "highest_plasma_frequency_eV": 7.03, "resistivity_times_mean_free_path_along_best_axis_1e-16_ohm_m2": 7.95, "resistivity_times_mean_free_path_along_worst_axis_1e-16_ohm_m2": 13.5}, "structure": {"cell": {"a": 3.911, "c": 10.204}, "sites": [["Hf", "2a", 0, 0, 0], ["Pd", "4d", 0, 0.5, 0.25], ["Si", "4e", 0, 0, 0.3894]], "relaxed_in": "r²SCAN", "starting_structure": "a calculated one from the Alexandria database"}, "ground_state": {"method": "r²SCAN", "program": "dft", "energy_above_hull_meV_per_atom": 81, "magnetic_order": "none"}, "notes_on_the_results": {"notes": ["The plasma frequency is 4.89 eV in the ab plane and 7.03 along c, with a root mean square of 5.69. On their own k-mesh, these sums have 0.41 states per eV and atom at the Fermi level.", "The resistivity times λ is 13.5 × 10⁻¹⁶ Ω m² in the ab plane and 7.95 along c, with a harmonic mean of 10.9."]}, "run_times": {"this_property": ["r²SCAN single point with band energies, 3 runs (5 atoms, 576 k-points): from 7 s (bands at 89 k-points) to 22 s (bands at 320 k-points) on 4 vCPUs, summing to 39 s.", "BoltzTraP2, band interpolation and Boltzmann transport, 2 runs (5 atoms, 3 bands): 9 s (89 irreducible k-points) and 10 s (264 irreducible k-points) on 4 vCPUs (Intel Xeon).", "Together these used 3.9 vCPU-minutes."]}}